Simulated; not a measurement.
{"formula": "CuGeAsS", "space_group": "R3m", "property": "surface energy and work function", "of": {"face": "(1 0 -1 1)", "terminations": ["half a plane of Cu, with As at 0.42 Å beneath it as cut", "half a plane of Cu, with S at 1.19 Å beneath it as cut"]}, "method": {"name": "r²SCAN on a slab", "program": "dft", "known_error": "In our r²SCAN tests, work functions were 0.2 eV too low on average and up to 0.7 (37 faces of 16 crystals), and five elements' mean surface energies within 21% of measurement; compounds' are untested."}, "notes": ["The surface stress is rough: in our test on one face of a metal, it went from 0.8 to 1.9 N/m with the mesh and the thickness.", "The cut leaves half of one plane on each side, and a face that ends in a whole plane can have very different values.", "The cut breaks 6.1 Cu–S (2.29 Å), 4.1 Ge–As (2.47 Å) and 2.0 Cu–As (2.39 Å) bonds per nm², for the two new faces together.", "The slab's two sides differ, so its energy and stress are their means, and any pair of numbers is in the order of the terminations.", "The slab is bare and stoichiometric. A learned potential (PET-OMat) chose its cut and starting positions, from which r²SCAN relaxed it, with its middle held. A reconstruction may have been missed, and no other thickness was tried.", "The remaining notes are on the crystal's structure and ground state.", "r²SCAN puts Cu's and Ag's filled d levels too high, so such a compound's gap is typically 0.6 to 1.1 eV too narrow, and can close."], "caution": "Some of these results are doubtful; see the notes after them.", "values": {"mean_surface_energy_J_per_m2": 0.81, "work_function_eV": [5.53, 4.95], "mean_tensile_surface_stress_averaged_over_directions_N_per_m": 0.5, "outer_atoms_move_out_from_slab_middle_A": [{"Cu": -0.99}, {"Cu": -1.16}]}, "structure": {"cell": {"a": 3.843, "c": 18.811}, "sites": [["Cu", "3a", 0, 0, 0], ["Ge", "3a", 0, 0, 0.4823], ["As", "3a", 0, 0, 0.8728], ["S", "3a", 0, 0, 0.3642]], "relaxed_in": "r²SCAN", "starting_structure": "a calculated one from the Alexandria database", "slab": {"atoms": 40, "thickness_A": 16.4, "surface_cell": {"a": 6.65, "b": 7.69, "gamma": 73.2}}}, "ground_state": {"method": "r²SCAN", "program": "dft", "energy_above_hull_meV_per_atom": 0, "magnetic_order": "none"}, "notes_on_the_results": {"notes": ["Relaxing moves Cu atoms by up to 1.2 Å, so the values are of a face that has rearranged, and may no longer end as it was cut.", "Another cut of this face gives 0.92 J/m², as the mean of its two sides.", "Another cut of this face gives 0.81 J/m², as the mean of its two sides."]}, "run_times": {"this_property": ["The learned potential PET-OMat, first guess at the structure, which DFT may not use (4 atoms): 10 s on 4 vCPUs (AMD EPYC).", "The learned potential PET-OMat, screening and relaxations of candidate slabs, 3 runs (at most 112 atoms): from 50 s (1 face) to 83 s (12 faces) on 16 vCPUs, summing to 3.1 min.", "r²SCAN relaxation in a fixed cell (8 atoms, 100 k-points, cell with vacuum, 5 steps): 22 s on 4 vCPUs (AMD EPYC).", "r²SCAN relaxation in a fixed cell, 4 runs (cell with vacuum): from 45 s (20 atoms, 60 k-points, 5 steps) to 4.8 min (40 atoms, 30 k-points, 8 steps) on 16 vCPUs (AMD EPYC), summing to 11 min.", "r²SCAN single point, 4 runs: from 33 s (8 atoms, 225 k-points, cell with vacuum) to 2.9 min (4 atoms, 2,835 k-points) on 4 vCPUs, summing to 7.0 min.", "r²SCAN single point, 5 runs: from 43 s (20 atoms, 135 k-points, cell with vacuum) to 2.4 min (40 atoms, 72 k-points, cell with vacuum) on 16 vCPUs (AMD EPYC), summing to 6.9 min.", "Together these used 6.0 vCPU-hours.", "These runs were for 5 cuts of its faces together."]}}